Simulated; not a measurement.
{"formula": "CaPt2", "space_group": "Fd-3m", "property": "orbital make-up of the electronic states", "method": {"name": "r²SCAN, with Löwdin's projections of the states", "program": "our DFT code", "known_error": "In our tests on 61 crystals, our DFT code and VASP agreed within 0.05 eV on a centre and 1 point on a share nine times in ten, but another choice of orbitals often changes a share by 10 to 60% of itself, and typically moves a centre by 0.1 eV, or by 0.3 for an early metal's d and 0.7 for a metal's p."}, "notes": ["Our DFT code projects the states on free atoms' orbitals, made orthogonal by Löwdin's method, and our own script averages over energy, so counts and shares are approximate.", "A shell's centre is the mean energy of the middle 80% of its filled states, over all its element's atoms, and its marks are the means around their 10% and 90% points. Its count includes its share of the bonds, so a formally empty shell has one too.", "Energies are from the Fermi level, and states are counted down to −12 eV. A shell may have gaps between its marks, so its centre is a mean and needn't be a level. Weight in a distant band can pull a mark far out, and the centre too.", "Densities of states are of both spins, and are converged to about 5%, except beside narrow peaks and in dips. Those at the Fermi level are averaged over about 0.1 eV, so beside a steep edge they take in its tail.", "The rest of the states lies in shells that aren't named, such as most elements' outer s, or in no orbital, as between the atoms. Most metals' empty p shells aren't projected on, so their neighbours' counts and shares take in part of that weight.", "The empty d shell of Ca is projected on for the shares, and not for the counts.", "The d shell of Ca is wide enough to take in part of the neighbours' states, so its weight at the Fermi level can be too high.", "These states are calculated without spin–orbit coupling, which would split Pt 5d."], "structure": {"origin_choice": 2, "cell": {"a": 7.652}, "sites": [["Ca", "8a", 0.125, 0.125, 0.125], ["Pt", "16d", 0.5, 0.5, 0.5]], "relaxed_in": "r²SCAN", "starting_structure": "a calculated one from the Materials Project"}, "values": {"filled_shells": {"Pt 5d": {"electrons_per_atom": 9.2, "centre_eV": -3.43, "lower_mark_eV": -5.5, "upper_mark_eV": -1.4}}, "states_at_the_fermi_level_per_eV_per_atom": 0.68, "mean_states_per_eV_per_atom_in_ranges_from_the_fermi_level": {"−1.5 to 0 eV": 0.52, "−0.3 to 0 eV": 0.52, "0 to 0.3 eV": 0.71, "0 to 1.5 eV": 0.46}, "shares_at_the_fermi_level_percent": {"Pt 5d": 58, "Ca 3d": 13, "the rest": 29}, "states_at_the_fermi_level_per_eV_per_atom_of_its_element": {"Ca 3d": 0.26, "Pt 5d": 0.59}}, "ground_state": {"method": "r²SCAN", "program": "our DFT code", "energy_above_hull_meV_per_atom": 0, "magnetic_order": "none"}, "notes_on_the_results": {"notes": ["Within 1.5 eV of the Fermi level the density of states, per eV and atom and averaged over about 0.1 eV, is highest (1.14) at −1.45 eV. Within 1.5 eV of the Fermi level it is lowest (0.28) at +0.65 eV."]}, "run_times": {"this_property": ["Our DFT code, r²SCAN single point with density of states, 2 runs (6 atoms, 8×8×8 k-mesh, 15×15×15 k-mesh for the density of states): 8 s each on 4 vCPUs (AMD EPYC).", "Of these, the runs added for the analysis of the shells used 32 vCPU-seconds.", "Of these, the runs added for the analysis of the Fermi level used 32 vCPU-seconds."]}}